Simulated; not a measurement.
{"material": "amorphous Hf₇₆Ta₁₇Zr₇ oxide", "nominal_atomic_percent": {"Hf": 24.64, "O": 67.59, "Ta": 5.51, "Zr": 2.27}, "how_its_cells_were_made": "The learned potential PET-MAD-S 1.6 cooled 6 melts of about 101 atoms (starting temperature 4100 to 4500 K) at 90 to 99 K/ps, with its pressure corrected to DFT's, to 45% of their starting temperature, and then to 300 K in a few ps. VASP, in r²SCAN+rVV10 without spin, then relaxed each glass's atoms and volume at 0 K. Springs kept the hot anions from pairing. So fast a quench leaves more disorder than a real glass has, and the composition may really crystallise or unmix.", "cell": "Number 6 of 6. One cell's values scatter about the glass's.", "atoms_in_the_cell": {"Hf": 25, "O": 69, "Ta": 6, "Zr": 2}, "structure": {"method": "A learned potential's quench, last relaxed in r²SCAN+rVV10 by our DFT code.", "cubic_cell_side_angstrom": 10.647, "positions_angstrom": {"Hf": [[9.35, 3.48, 2.15], [5.55, 8.29, 3.52], [7.61, 1.27, 9.19], [10.58, 7.14, 10.09], [7.62, 4.39, 9.85], [1.85, 1.59, 1.6], [5.03, 6.53, 0.74], [7.42, 9.22, 0.28], [4.42, 1.77, 3.87], [6.37, 9.74, 6.86], [2.81, 9.49, 4.62], [8.68, 8.24, 4.66], [2.68, 8.75, 0.86], [7.29, 0.5, 3.28], [9.21, 4.4, 6.34], [6.98, 5.05, 3.79], [0.16, 8.29, 6.94], [7.87, 7.3, 8.3], [3.83, 5.13, 3.96], [1.2, 2.26, 4.8], [5.27, 3.12, 1.12], [0.18, 5.94, 3.85], [4.38, 0.41, 9.91], [6.4, 2.45, 6.56], [0.49, 3.36, 9.68]], "O": [[5.76, 1.07, 8.12], [5.52, 6.28, 2.69], [7.83, 0.85, 6.89], [3.78, 4.81, 1.64], [8.86, 6.06, 9.76], [0.39, 10.22, 7.78], [1.94, 2.8, 6.72], [6.95, 9.47, 4.86], [5.05, 3.87, 7.53], [1.42, 8.78, 9.7], [7.8, 3.19, 8.16], [0.87, 5.38, 10.19], [6.59, 7.49, 10.39], [9.13, 4.72, 4.11], [7.31, 4.05, 5.69], [7.33, 9.32, 8.57], [1.7, 8.96, 3.02], [5.36, 3.74, 3.44], [4.44, 8.33, 1.73], [4.46, 9.45, 7.02], [1.11, 1.5, 10.23], [3.13, 5.4, 6.08], [6.94, 9.36, 2.2], [9.16, 9.43, 6.29], [5.89, 1.45, 2.26], [4.6, 10.22, 3.97], [4.09, 6.68, 8.16], [2.49, 4.01, 8.67], [0.55, 0.41, 5.4], [5.81, 4.83, 10.64], [2.11, 5.95, 3.18], [0.98, 7.41, 1.24], [2.05, 8.84, 6.4], [9.68, 8.25, 8.67], [6.98, 2.57, 10.56], [9.79, 1.51, 8.55], [10.53, 4.29, 7.94], [7.23, 7.04, 4.16], [0.1, 5.04, 2.04], [8.77, 0.12, 10.42], [1.26, 6.75, 7.88], [3.07, 0.76, 8.35], [6.25, 0.09, 10.47], [9.88, 2.48, 5.86], [0.49, 2.47, 2.92], [9.57, 7.31, 2.98], [6.41, 1.5, 4.8], [6.38, 7.58, 6.88], [8.62, 1.77, 2.75], [4.27, 2.43, 10.04], [9.01, 6.54, 6.67], [4.0, 9.03, 9.81], [2.91, 3.39, 4.28], [9.3, 9.81, 3.43], [3.87, 7.78, 4.45], [0.08, 7.63, 5.05], [1.71, 3.5, 0.76], [5.41, 5.6, 5.2], [4.36, 1.99, 6.08], [7.57, 4.39, 1.95], [2.47, 0.89, 3.88], [3.08, 6.71, 0.19], [0.57, 4.79, 5.54], [9.45, 8.51, 0.63], [3.63, 2.28, 2.03], [3.12, 0.08, 0.83], [0.59, 10.37, 1.23], [6.81, 5.54, 8.26], [9.45, 3.46, 0.09]], "Ta": [[3.54, 2.47, 7.8], [1.95, 5.37, 1.22], [9.83, 0.68, 6.72], [10.51, 8.91, 2.28], [5.31, 5.78, 7.08], [1.7, 4.98, 7.2]], "Zr": [[3.13, 8.43, 8.13], [0.03, 10.52, 9.78]]}}, "density": {"method": "The volume that VASP's r²SCAN+rVV10 gave after the learned potential's quench.", "known_error": "It was 4% from the measured density (root mean square) in 45 oxide glasses and dense films.", "g_per_cm3": 9.4}, "thermal_conductivity": {"method": "Calculated by the harmonic theory of Allen and Feldman, in r²SCAN+rVV10 without spin, by our plane-wave PAW DFT code. That relaxed the cell's atoms again at its volume, to 0.003 eV/Å, and found its force constants by perturbation theory, at 500 eV and Γ. They were interpolated to 4×4×4 wavevectors, with the long-ranged forces of the Born charges. A mode's diffusivity sums its couplings to the others by the heat flux, and we gave that sum's delta function a Gaussian's standard deviation of 1.1 meV, which is four spacings of the lower half of the modes. The modes have Bose–Einstein statistics, and the structure is frozen at every temperature. Anharmonicity, the long free paths of sound waves, any electrons' heat and a film's interfaces are left out.", "known_error": "It usually reads low, and it failed its check on films. For about 55 bulk oxide glasses at room temperature, it gave a median 0.8 of the measured value, and 0.65 to 1.1 for eight in ten. About a quarter of those were measured as diffusivities, which we multiplied by our own heat capacities. For 19 oxide and nitride films the median was 0.8 too, but that range was 0.5 to 1.6, and it predicted the changes between one laboratory's films no better than assuming none. In–Zn and In–Ga–Zn oxides read 0.45 to 0.75, and no oxide of Hf or Zr could be checked. Other temperatures are nearly unchecked, and the cold values can be much lower still, as Si₃N₄'s was at 100 K.", "cautions": ["Some of these results are doubtful; see the notes after them."], "at_300_k_w_per_m_k": 0.893, "along_x_y_and_z_at_300_k_w_per_m_k": [0.948, 0.893, 0.836], "by_temperature_w_per_m_k": {"100 K": 0.433, "150 K": 0.6, "200 K": 0.729, "250 K": 0.824, "300 K": 0.893, "400 K": 0.979, "500 K": 1.03, "600 K": 1.06}, "notes_on_the_results": {"cautions": ["In this cell, some interpolated modes away from Γ are imaginary, and are left out."]}}, "dielectric_response": {"method": "Perturbation theory in r²SCAN+rVV10 by our DFT code, on a shifted 2×2×2 mesh, with the ions' part from the harmonic modes at Γ. One soft mode can dominate that part in a cell.", "known_error": "These weren't themselves checked against measurements. In 356 oxide cells both constants were a median 2% above those of a method in VASP, whose static constant erred by about 25% against measured oxides. That one was 1.6 to 1.8 times too high for five of nine films with much La or Zr, and only 0.4 to 0.6 of the four highest measured constants, those of Nb₂O₅, SrTa₂O₆, LaLuO₃ and a bismuth borate.", "electronic_dielectric_constant": 4.64, "static_dielectric_constant": 22.7, "mean_born_charges_e": {"Hf": 5.11, "O": -2.52, "Ta": 5.92, "Zr": 5.21}}, "run_times": ["r²SCAN+rVV10 relaxation, perturbation theory with a field and Allen–Feldman sums in our DFT code (102 atoms): 788 s on 16 vCPUs (AMD EPYC)."]}